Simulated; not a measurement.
{"title": "Diffusion of Si through OsAl, by Os vacancies", "series": ["Guests in OsAl, on the Os site", "Si in intermetallic compounds, on a host atom's site"], "method": "Plane-wave PAW DFT in our DFT code, in a neutral periodic cell of the ideal crystal, of fixed size, at 0 K, with no zero-point energy or spin–orbit coupling. The learned potential PET-MAD-S 1.6 proposed starting structures, and gives none of the values. r²SCAN relaxed them with quicker settings: a 2×2×2 k-mesh, a smearing of 0.2 eV, coarser grids, larger cores for a host's late metals, and plane waves that fade out around 390 eV. r²SCAN's energies are single points at those structures, on a 5×5×5 mesh (interpolated from a coarser one) with that cutoff at 570 eV and a search for lower electronic and magnetic states, and are extrapolated from a smearing of 0.1 eV to none. PBEsol, RPBE and optB86b-vdW gave single points on the coarse mesh, with spin only where r²SCAN has moments and with those structures stretched to each one's own lattice, and take r²SCAN's correction for the mesh.", "search": "The potential found 8 forms and tried 50 paths between them. r²SCAN then made 8 relaxations, screened the saddles that could matter by single points, and made 5 climbing-image elastic bands, from bent starts. No saddle's vibrations were calculated. The search allows one vacancy, within 5.4 Å of the guest, and at most one host atom on a wrong site, so it leaves out clusters of vacancies. This is diffusion through the perfect lattice, while in a real film grain boundaries are often much faster.", "definitions": "The migration barrier is the highest saddle of the lowest path found on which the guest can travel without end, over the defect's lowest form. The pair has to travel as a whole, so the vacancy must also get round the guest, or leave it and come back. A binding energy is positive where the two attract. The activation energies are the highest saddle over the lone guest on its site, with and without the cost of making the vacancy, and hold at low temperature while few guests are paired. But where a vacancy costs less than the binding energy, most guests on these sites are paired in equilibrium, so the one with equilibrium vacancies counts from the pair, and equals the migration barrier. Clusters aren't allowed for. A guest that prefers another sort of site has to pay that difference too. A removed host atom goes to a reservoir at either of two limits. Each is where the host meets that pure element (hexagonal close-packed Os; face-centred cubic Al) or, if that comes first, where the other element's vacancies cost nothing. Each method has its own limits, which are named as in r²SCAN. These are outer bounds, which ignore antisites, the host's other compounds and any that the guest would form. A relaxation volume is by how much the defect would swell a free crystal, and directions are on the conventional cell's three axes.", "known_errors": "Against measurements, the main method's activation energies with equilibrium vacancies, taken at a pure element's chemical potential or midway between the two and not at these records' narrower limits, were 51% off on average (2.25 eV, and at worst 101% too high, for Mo in MoSi₂) for 10 cases in TiC, ZrC, NbC, NiAl, MoSi₂, TiSi₂, CoSi₂ and TiN, and 9 were too high. That misses our mark for the values. The other functionals erred alike. The cell's size and the search's limits explain a part. The rest, which wasn't tested, is probably that real samples are off stoichiometry, and diffuse by clusters of defects or along boundaries. So diffusion in a real film may be many decades faster. The barrier wasn't checked apart from the other terms. In tests, a final mesh 1.6 times as dense moved 9 barriers by 0.01 eV on average (0.4% of their size, and 0.03 eV at most), and 21 vacancies' formation energies by 0.03 eV on average (1.4% of their size, and 0.13 eV at most). Cells of twice the size moved 14 barriers by 0.09 eV on average (3.0% of their size, and 0.39 eV at most), and 12 vacancies' formation energies by 0.07 eV on average (2.3% of their size, and 0.29 eV at most). VASP in our DFT code's place moved 7 barriers by 0.01 eV on average (0.3% of their size, and 0.02 eV at most), and 4 vacancies' formation energies by 0.01 eV on average (0.3% of their size, and 0.02 eV at most). The search can miss a lower path or form. Of 53 routes that a test searched again, twice as hard and with other potentials, 4 ended with a saddle or a resting form over 0.1 eV lower, and 2 with one that much higher, by up to 23% of the barrier. Binding energies are less sure in proportion. The denser mesh moved 7 of them by 0.03 eV on average (9% of their size, and 0.06 eV at most), and the larger cells moved 10 by 0.04 eV (10%, and 0.14 eV at most).", "doubts": ["Some of these results are doubtful; see the notes after them."], "host": {"name": "OsAl", "structure": "CsCl type", "space_group": "Pm-3m (221)", "r²SCAN lattice constants, Å": [2.998, 2.998, 2.998], "r²SCAN bulk modulus, GPa": 253, "supercell": "108 sites, at least 12.72 Å from their images", "formation energy, eV per atom": {"r²SCAN": -0.44, "PBEsol": -0.35, "RPBE": -0.36, "optB86b-vdW": -0.37}, "r²SCAN mean Bader charges, e": {"Os": -2.29, "Al": 2.29}, "r²SCAN chemical potentials, in eV from the pure elements'": {"Os-rich": {"Os": 0.0, "Al": -0.89}, "Al-rich": {"Os": -0.89, "Al": 0.0}}}, "values": {"migration barrier, eV": {"PBEsol": 2.62, "RPBE": 2.39, "optB86b-vdW": 2.47}, "vacancy's formation energy, eV": {"against pure Os": {"r²SCAN": 1.46, "PBEsol": 1.39, "RPBE": 1.25, "optB86b-vdW": 1.36}, "Os-rich": {"r²SCAN": 1.46, "PBEsol": 1.39, "RPBE": 1.25, "optB86b-vdW": 1.36}, "Al-rich": {"r²SCAN": 0.57, "PBEsol": 0.69, "RPBE": 0.53, "optB86b-vdW": 0.63}}, "activation energy with equilibrium vacancies, eV": {"Os-rich": {"PBEsol": 3.05, "RPBE": 2.69}, "Al-rich": {"PBEsol": 2.62, "RPBE": 2.39, "optB86b-vdW": 2.47}}, "r²SCAN binding energy of a pair 5.19 Å apart, partly with the quicker settings, eV": 0.08, "the path's highest hop that moves the guest": {"in which": "the guest moves 2.5 Å and an atom of Al moves 2.44 Å", "its top over the lowest pair, eV": {"r²SCAN": 1.88, "PBEsol": 1.65, "RPBE": 1.53, "optB86b-vdW": 1.52}}, "directions": "That barrier is for travel in all three dimensions."}, "rates": {"about": "Each is log₁₀ of a rate in s⁻¹, as ν exp(−E/kT) with that functional's energy. ν is 2.8 THz, the frequency in a sine-shaped well of the limiting hop's r²SCAN height, length and mass. That leaves out the entropy and the number of equivalent hops, which can add two or more decades, and an error of 0.1 eV is 0.75 decades at 400 °C.", "one pair's passages over the highest saddle": {"100 °C": {"r²SCAN": -22.3, "PBEsol": -22.9, "RPBE": -19.8, "optB86b-vdW": -20.9}, "400 °C": {"r²SCAN": -6.8, "PBEsol": -7.2, "RPBE": -5.4, "optB86b-vdW": -6.0}, "800 °C": {"r²SCAN": 0.4, "PBEsol": 0.2, "RPBE": 1.2, "optB86b-vdW": 0.9}}}, "the lowest form, in r²SCAN": {"form": "The guest is on a site of Al, 0.22 Å from its centre. Empty or shared site: Os (2.7 Å from the guest). An atom of Al (2.9 Å from the guest) stands on a site of Os.", "guest's nearest atoms' distances, Å": {"Os": [2.41, 2.45, 2.5, 2.5, 2.51, 2.51], "Al": [2.86, 2.87, 2.87, 2.98]}, "guest's Bader charge, e": 0.91, "guest's Bader volume, Å³": 10.8, "guest's moment, μB": 0.0, "relaxation volume, Å³": 0.9, "atoms around the guest (x y z from it, Å)": "Os 1.35 1.35 -1.46; Os 1.34 1.35 1.54; Os 1.18 -1.61 1.50; Os -1.61 1.18 1.50; Os 1.30 -1.61 -1.42; Os -1.61 1.30 -1.42; Al -1.62 -1.62 1.70; Al 2.87 -0.15 0.06; Al -0.15 2.87 0.06; Al -0.16 -0.16 -2.97; Al -0.07 -0.07 3.17; Al -0.11 -3.24 -0.02; Al -3.24 -0.11 -0.02"}, "the highest saddle, in r²SCAN": {"on a hop in which": "an atom of Os moves 2.89 Å", "that atom's nearest atoms' distances, Å": {"Si": [2.32], "Al": [2.4, 2.41, 2.48]}, "guest's nearest atoms' distances, Å": {"Os": [2.32, 2.35, 2.38, 2.44, 2.49, 2.52], "Al": [2.73, 2.75, 2.92, 2.95]}, "guest's Bader charge, e": 1.27, "guest's Bader volume, Å³": 8.3, "guest's moment, μB": 0.0, "relaxation volume, Å³": 3.6}, "path": {"about": "Energies here are r²SCAN's with the quicker settings, over form A, which is the lowest with the final ones. These hops can be repeated without end, and each round advances the guest by 2.12 Å along [1 -1 0] on average.", "forms": {"A": {"energy, eV": 0.0, "form": "The guest is on a site of Al, 0.22 Å from its centre. Empty or shared site: Os (2.7 Å from the guest). An atom of Al (2.9 Å from the guest) stands on a site of Os."}, "B": {"energy, eV": 0.28, "form": "The guest is on a site of Al, 0.18 Å from its centre. Empty or shared site: Os (2.6 Å from the guest). An atom of Al (2.7 Å from the guest) stands on a site of Os."}, "C": {"energy, eV": 1.15, "form": "The guest is on a site of Os, 0.14 Å from its centre. Empty site: Os (4.1 Å from the guest)."}}, "hops": [{"from": "A", "to": "B", "in which": "an atom of Os moves 2.89 Å", "top, eV": 2.68}, {"from": "B", "to": "C", "in which": "the guest moves 2.5 Å and an atom of Al moves 2.44 Å", "top, eV": 1.98}, {"from": "C", "to": "B", "in which": "the guest moves 2.5 Å and an atom of Al moves 2.44 Å", "top, eV": 1.98}, {"from": "B", "to": "B", "in which": "an atom of Al moves 2.53 Å and an atom of Al moves 2.53 Å", "top, eV": 1.88}, {"from": "B", "to": "A", "in which": "an atom of Os moves 2.89 Å", "top, eV": 2.68}]}, "notes_on_the_results": {"doubts": ["A host atom's hop limits the path, and atoms can take wrong sites well under its top. Cycles with two host atoms on wrong sites weren't tried, so the barrier is an upper bound.", "The host's atoms are arranged otherwise in the lowest pair than round the lone vacancy. The other methods take r²SCAN's choice for each, which may itself make their binding energies differ."]}, "run_times": ["r²SCAN relaxation of the perfect supercell, in our DFT code (108 atoms): 31 s on 16 vCPUs (AMD EPYC).", "r²SCAN single points at the full cutoff, on the fine mesh with a search for lower electronic states, and on the coarse mesh, in our DFT code, 6 runs (107 to 108 atoms): 37 to 45 s each on one H100.", "single points in PBEsol, RPBE, optB86b-vdW, in our DFT code, 4 runs (107 to 108 atoms): 15 to 25 s each on one H100.", "relaxations of a reference crystal or molecule in each functional, in our DFT code, 8 runs (1 to 8 atoms): 6 to 31 s each on 8 vCPUs (AMD EPYC).", "a search for forms and paths with the learned potential PET-MAD-S 1.6, which only proposes structures (107 atoms): 502 s on 8 vCPUs (Intel Xeon).", "a stretch of the search for the lowest path, which is many r²SCAN relaxations and elastic bands, in our DFT code (107 atoms): 98 s on one H100.", "a search for single sites' forms with the learned potential PET-MAD-S 1.6, which only proposes structures, 2 runs (107 to 108 atoms): 124 to 306 s each on 4 vCPUs (AMD EPYC, Intel Xeon).", "r²SCAN relaxations of one site, in our DFT code, 2 runs (107 to 108 atoms): 28 to 43 s each on 8 vCPUs (AMD EPYC, AMD EPYC 9755)."]}